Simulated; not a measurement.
{"formula": "ZrNi5P", "space_group": "P4/mmm", "property": "Bader charges", "method": {"name": "r²SCAN, with Bader's analysis of the density", "program": "our DFT code", "known_error": "In our tests on over 100 crystals, our DFT code's and VASP's mean charges of an element differed by 0.01 e in the median, and by about 0.3 e at most, in perchlorates, where our DFT code's match a calculation with all the electrons."}, "notes": ["Sites are numbered by element in the order of the structure's list, and are given only where an element's atoms differ by 0.05 e or more.", "A Bader charge is not an oxidation state: in a salt it's usually smaller, and in an alloy it also counts how the atoms share the space.", "Our own script averages the atoms' charges, and gives any maximum of the density on a bond between two like atoms of a non-metal or metalloid to those atoms.", "Electrons between the atoms, as in an electride, count as an atom's unless the density has a maximum there."], "structure": {"cell": {"a": 3.677, "c": 6.411}, "sites": [["Zr", "1a", 0, 0, 0], ["Ni", "1c", 0.5, 0.5, 0], ["Ni", "4i", 0, 0.5, 0.2987], ["P", "1d", 0.5, 0.5, 0.5]], "relaxed_in": "r²SCAN", "starting_structure": "a calculated one from the Alexandria database"}, "values": {"mean_charges_e": {"Zr": 1.59, "Ni": -0.24, "P": -0.39}, "charges_of_unlike_sites_e": {"Ni1": -0.52, "Ni2": -0.17}, "mean_basin_volumes_Å3": {"Zr": 12.1, "Ni": 12.3, "P": 13.1}}, "ground_state": {"method": "r²SCAN", "program": "our DFT code", "energy_above_hull_meV_per_atom": 98, "magnetic_order": "none"}, "run_times": {"this_property": ["Our DFT code, r²SCAN single point with Bader charges (7 atoms, 980 k-points): 29 s on 4 vCPUs (Intel Xeon)."]}}